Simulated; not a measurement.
{"series": "Core levels after adsorption of AcOH on monoclinic HfO₂(-111)", "what_changes": "how the surface is ended", "about": "These values are gathered from the members' own records, and the series may have further members that aren't given here. A pair of members is compared in the methods that have both. The methods disagree on it if two put it in opposite orders, each by more than any stated margin, and it's otherwise too close to tell if one is within that margin. Signs are counted likewise. A percentage is null where the mean size is within the margin. Agreement between methods doesn't show that they're right.", "quantities": [{"quantity": "O 1s binding energy from the clean face's vacuum level, in eV", "methods_and_checks": ["Plane-wave PAW DFT in VASP 6.6.1, as the difference of total energies with and without a core hole, corrected on a surface for the hole's periodic images. Each functional takes the same structure, which r²SCAN+rVV10 in our DFT code relaxed, mostly from a learned potential's proposal. Each element's binding energies are tied to one measured line, so the functionals' agreement on their size shows little, and it's their changes between members that test them. The runs have a frozen core, and on our test molecules r²SCAN's 2p shifts of Al, Si, P and S were on average 6 to 7% larger than all-electron PySCF's, by up to 0.6 eV, and some metals' were off by as large a share or more. A small shift whose initial- and final-state parts nearly cancel can be off by a larger one. A member with unlike atoms of an element gives the sort that its note names. Unless the quantity names an element, that atom can be of another element from one member to the next, as the one that binds comes first. Outside metals each face has its own zero, its vacuum level, so a change of binding energy between faces includes that of their potentials, and spectra wouldn't show it as it stands. Members can differ in their site and coverage, and their own records have the known errors."], "members": [{"member": "bare monoclinic HfO₂(-111)", "note": "1s of O in AcOH, bonded to C, and to Hf of the surface; its sort is unchecked against measurements", "r²SCAN": 536.27, "HSE06": 536.22, "PBEsol": 536.37}, {"member": "fluorinated monoclinic HfO₂(-111), with 18.3 F per nm²", "note": "1s of O in AcOH, bonded to C, and to Hf of the surface; its sort is unchecked against measurements", "r²SCAN": 539.36, "HSE06": 539.4, "PBEsol": 539.32}, {"member": "hydroxylated monoclinic HfO₂(-111), with 2.3 terminal OH and 2.3 bridging OH per nm²", "note": "1s of O in AcOH, bonded to C, and to Hf of the surface; its sort is unchecked against measurements", "r²SCAN": 537.44, "HSE06": 537.42, "PBEsol": 537.46}, {"member": "hydroxylated monoclinic HfO₂(-111), with 2.3 terminal OH, 2.3 bridging OH and 2.3 H₂O per nm²", "note": "1s of O in AcOH, bonded to C, and to Hf of the surface; its sort is unchecked against measurements", "r²SCAN": 537.45, "HSE06": 537.44, "PBEsol": 537.45}], "agreement": {"margin": 0.1, "all methods": {"on_each_member's_sign": {"agree": 4, "disagree": 0}, "on_each_pair's_order": {"agree": 5, "disagree": 0, "too_close_to_tell": 1}}, "HSE06 against r²SCAN": {"on_each_member's_sign": {"agree": 4, "disagree": 0}, "on_each_pair's_order": {"agree": 5, "disagree": 0, "too_close_to_tell": 1}, "mean_difference": -0.01, "mean_absolute_difference_as_percent_of_the_mean_size": 0.0, "mean_absolute_difference_in_changes_between_members_as_percent_of_their_mean_size": 3.0}, "PBEsol against r²SCAN": {"on_each_member's_sign": {"agree": 4, "disagree": 0}, "on_each_pair's_order": {"agree": 5, "disagree": 0, "too_close_to_tell": 1}, "mean_difference": 0.02, "mean_absolute_difference_as_percent_of_the_mean_size": 0.0, "mean_absolute_difference_in_changes_between_members_as_percent_of_their_mean_size": 4.7}}}, {"quantity": "shift from free AcOH's O bonded to C, in eV", "methods_and_checks": ["Plane-wave PAW DFT in VASP 6.6.1, as the difference of total energies with and without a core hole, corrected on a surface for the hole's periodic images. Each functional takes the same structure, which r²SCAN+rVV10 in our DFT code relaxed, mostly from a learned potential's proposal. Each element's binding energies are tied to one measured line, so the functionals' agreement on their size shows little, and it's their changes between members that test them. The runs have a frozen core, and on our test molecules r²SCAN's 2p shifts of Al, Si, P and S were on average 6 to 7% larger than all-electron PySCF's, by up to 0.6 eV, and some metals' were off by as large a share or more. A small shift whose initial- and final-state parts nearly cancel can be off by a larger one. A member with unlike atoms of an element gives the sort that its note names. Unless the quantity names an element, that atom can be of another element from one member to the next, as the one that binds comes first. Outside metals each face has its own zero, its vacuum level, so a change of binding energy between faces includes that of their potentials, and spectra wouldn't show it as it stands. Members can differ in their site and coverage, and their own records have the known errors."], "members": [{"member": "bare monoclinic HfO₂(-111)", "note": "1s of O in AcOH, bonded to C, and to Hf of the surface; counted from free AcOH's O bonded to C; its sort is unchecked against measurements", "HSE06": -1.98, "PBEsol": -1.89}, {"member": "fluorinated monoclinic HfO₂(-111), with 18.3 F per nm²", "note": "1s of O in AcOH, bonded to C, and to Hf of the surface; counted from free AcOH's O bonded to C; its sort is unchecked against measurements", "r²SCAN": 1.18, "HSE06": 1.21, "PBEsol": 1.06}, {"member": "hydroxylated monoclinic HfO₂(-111), with 2.3 terminal OH and 2.3 bridging OH per nm²", "note": "1s of O in AcOH, bonded to C, and to Hf of the surface; counted from free AcOH's O bonded to C; its sort is unchecked against measurements", "r²SCAN": -0.75, "HSE06": -0.78, "PBEsol": -0.8}, {"member": "hydroxylated monoclinic HfO₂(-111), with 2.3 terminal OH, 2.3 bridging OH and 2.3 H₂O per nm²", "note": "1s of O in AcOH, bonded to C, and to Hf of the surface; counted from free AcOH's O bonded to C; its sort is unchecked against measurements", "r²SCAN": -0.74, "HSE06": -0.75, "PBEsol": -0.81}]}, {"quantity": "C 1s binding energy from the clean face's vacuum level, in eV", "methods_and_checks": ["Plane-wave PAW DFT in VASP 6.6.1, as the difference of total energies with and without a core hole, corrected on a surface for the hole's periodic images. Each functional takes the same structure, which r²SCAN+rVV10 in our DFT code relaxed, mostly from a learned potential's proposal. Each element's binding energies are tied to one measured line, so the functionals' agreement on their size shows little, and it's their changes between members that test them. The runs have a frozen core, and on our test molecules r²SCAN's 2p shifts of Al, Si, P and S were on average 6 to 7% larger than all-electron PySCF's, by up to 0.6 eV, and some metals' were off by as large a share or more. A small shift whose initial- and final-state parts nearly cancel can be off by a larger one. A member with unlike atoms of an element gives the sort that its note names. Unless the quantity names an element, that atom can be of another element from one member to the next, as the one that binds comes first. Outside metals each face has its own zero, its vacuum level, so a change of binding energy between faces includes that of their potentials, and spectra wouldn't show it as it stands. Members can differ in their site and coverage, and their own records have the known errors."], "members": [{"member": "bare monoclinic HfO₂(-111)", "note": "1s of C in AcOH, bonded to 2 O and C, and to O of the surface; its sort is unchecked against measurements", "r²SCAN": 294.36, "HSE06": 294.58, "PBEsol": 294.29}, {"member": "fluorinated monoclinic HfO₂(-111), with 18.3 F per nm²", "note": "1s of C in AcOH, bonded to 2 O and C; its own record has a doubt; its sort is unchecked against measurements. Its energy was slow to settle, probably as electrons drifted into a level that the hole pulls down, so every functional's value may include some or all of that transfer.", "HSE06": 296.69, "PBEsol": 296.12}, {"member": "hydroxylated monoclinic HfO₂(-111), with 2.3 terminal OH and 2.3 bridging OH per nm²", "note": "1s of C in AcOH, bonded to 2 O and C; its own record has a doubt; its sort is unchecked against measurements. Its energy was slow to settle, probably as electrons drifted into a level that the hole pulls down, so every functional's value may include some or all of that transfer.", "HSE06": 294.66, "PBEsol": 294.14}, {"member": "hydroxylated monoclinic HfO₂(-111), with 2.3 terminal OH, 2.3 bridging OH and 2.3 H₂O per nm²", "note": "1s of C in AcOH, bonded to 2 O and C; its own record has a doubt; its sort is unchecked against measurements. Its energy was slow to settle, probably as electrons drifted into a level that the hole pulls down, so every functional's value may include some or all of that transfer.", "HSE06": 294.53, "PBEsol": 293.96}]}, {"quantity": "shift from free AcOH's C bonded to 2 O and C, in eV", "methods_and_checks": ["Plane-wave PAW DFT in VASP 6.6.1, as the difference of total energies with and without a core hole, corrected on a surface for the hole's periodic images. Each functional takes the same structure, which r²SCAN+rVV10 in our DFT code relaxed, mostly from a learned potential's proposal. Each element's binding energies are tied to one measured line, so the functionals' agreement on their size shows little, and it's their changes between members that test them. The runs have a frozen core, and on our test molecules r²SCAN's 2p shifts of Al, Si, P and S were on average 6 to 7% larger than all-electron PySCF's, by up to 0.6 eV, and some metals' were off by as large a share or more. A small shift whose initial- and final-state parts nearly cancel can be off by a larger one. A member with unlike atoms of an element gives the sort that its note names. Unless the quantity names an element, that atom can be of another element from one member to the next, as the one that binds comes first. Outside metals each face has its own zero, its vacuum level, so a change of binding energy between faces includes that of their potentials, and spectra wouldn't show it as it stands. Members can differ in their site and coverage, and their own records have the known errors."], "members": [{"member": "bare monoclinic HfO₂(-111)", "note": "1s of C in AcOH, bonded to 2 O and C, and to O of the surface; counted from free AcOH's C bonded to 2 O and C; its sort is unchecked against measurements", "r²SCAN": -0.89, "HSE06": -0.9, "PBEsol": -0.88}, {"member": "fluorinated monoclinic HfO₂(-111), with 18.3 F per nm²", "note": "1s of C in AcOH, bonded to 2 O and C; counted from free AcOH's C bonded to 2 O and C; its own record has a doubt; its sort is unchecked against measurements. Its energy was slow to settle, probably as electrons drifted into a level that the hole pulls down, so every functional's value may include some or all of that transfer.", "HSE06": 1.21, "PBEsol": 0.96}, {"member": "hydroxylated monoclinic HfO₂(-111), with 2.3 terminal OH and 2.3 bridging OH per nm²", "note": "1s of C in AcOH, bonded to 2 O and C; counted from free AcOH's C bonded to 2 O and C; its own record has a doubt; its sort is unchecked against measurements. Its energy was slow to settle, probably as electrons drifted into a level that the hole pulls down, so every functional's value may include some or all of that transfer.", "HSE06": -0.82, "PBEsol": -1.03}, {"member": "hydroxylated monoclinic HfO₂(-111), with 2.3 terminal OH, 2.3 bridging OH and 2.3 H₂O per nm²", "note": "1s of C in AcOH, bonded to 2 O and C; counted from free AcOH's C bonded to 2 O and C; its own record has a doubt; its sort is unchecked against measurements. Its energy was slow to settle, probably as electrons drifted into a level that the hole pulls down, so every functional's value may include some or all of that transfer.", "HSE06": -0.95, "PBEsol": -1.2}]}, {"quantity": "shift from free AcOH's O bonded to H and C, in eV", "methods_and_checks": ["Plane-wave PAW DFT in VASP 6.6.1, as the difference of total energies with and without a core hole, corrected on a surface for the hole's periodic images. Each functional takes the same structure, which r²SCAN+rVV10 in our DFT code relaxed, mostly from a learned potential's proposal. Each element's binding energies are tied to one measured line, so the functionals' agreement on their size shows little, and it's their changes between members that test them. The runs have a frozen core, and on our test molecules r²SCAN's 2p shifts of Al, Si, P and S were on average 6 to 7% larger than all-electron PySCF's, by up to 0.6 eV, and some metals' were off by as large a share or more. A small shift whose initial- and final-state parts nearly cancel can be off by a larger one. A member with unlike atoms of an element gives the sort that its note names. Unless the quantity names an element, that atom can be of another element from one member to the next, as the one that binds comes first. Outside metals each face has its own zero, its vacuum level, so a change of binding energy between faces includes that of their potentials, and spectra wouldn't show it as it stands. Members can differ in their site and coverage, and their own records have the known errors."], "members": [{"member": "bare monoclinic HfO₂(-111)", "note": "1s of O in AcOH, bonded to H and C, and to Hf of the surface; counted from free AcOH's O bonded to H and C; its sort is unchecked against measurements", "r²SCAN": -2.05, "HSE06": -2.05, "PBEsol": -2.03}, {"member": "fluorinated monoclinic HfO₂(-111), with 18.3 F per nm²", "note": "1s of O in AcOH, bonded to H and C; counted from free AcOH's O bonded to H and C; its sort is unchecked against measurements", "r²SCAN": 0.53, "HSE06": 0.58, "PBEsol": 0.41}, {"member": "hydroxylated monoclinic HfO₂(-111), with 2.3 terminal OH and 2.3 bridging OH per nm²", "note": "1s of O in AcOH, bonded to H and C; counted from free AcOH's O bonded to H and C; its sort is unchecked against measurements", "r²SCAN": -1.88, "HSE06": -1.89}, {"member": "hydroxylated monoclinic HfO₂(-111), with 2.3 terminal OH, 2.3 bridging OH and 2.3 H₂O per nm²", "note": "1s of O in AcOH, bonded to H and C; counted from free AcOH's O bonded to H and C; its sort is unchecked against measurements", "r²SCAN": -2.06, "HSE06": -2.06, "PBEsol": -2.11}]}, {"quantity": "shift from free AcOH's C bonded to 3 H and C, in eV", "methods_and_checks": ["Plane-wave PAW DFT in VASP 6.6.1, as the difference of total energies with and without a core hole, corrected on a surface for the hole's periodic images. Each functional takes the same structure, which r²SCAN+rVV10 in our DFT code relaxed, mostly from a learned potential's proposal. Each element's binding energies are tied to one measured line, so the functionals' agreement on their size shows little, and it's their changes between members that test them. The runs have a frozen core, and on our test molecules r²SCAN's 2p shifts of Al, Si, P and S were on average 6 to 7% larger than all-electron PySCF's, by up to 0.6 eV, and some metals' were off by as large a share or more. A small shift whose initial- and final-state parts nearly cancel can be off by a larger one. A member with unlike atoms of an element gives the sort that its note names. Unless the quantity names an element, that atom can be of another element from one member to the next, as the one that binds comes first. Outside metals each face has its own zero, its vacuum level, so a change of binding energy between faces includes that of their potentials, and spectra wouldn't show it as it stands. Members can differ in their site and coverage, and their own records have the known errors."], "members": [{"member": "bare monoclinic HfO₂(-111)", "note": "1s of C in AcOH, bonded to 3 H and C; counted from free AcOH's C bonded to 3 H and C; its sort is unchecked against measurements", "r²SCAN": -1.5, "HSE06": -1.5, "PBEsol": -1.49}, {"member": "fluorinated monoclinic HfO₂(-111), with 18.3 F per nm²", "note": "1s of C in AcOH, bonded to 3 H and C; counted from free AcOH's C bonded to 3 H and C; its sort is unchecked against measurements", "r²SCAN": 0.34, "HSE06": 0.37, "PBEsol": 0.26}, {"member": "hydroxylated monoclinic HfO₂(-111), with 2.3 terminal OH and 2.3 bridging OH per nm²", "note": "1s of C in AcOH, bonded to 3 H and C; counted from free AcOH's C bonded to 3 H and C; its sort is unchecked against measurements", "r²SCAN": -0.8, "HSE06": -0.78, "PBEsol": -0.86}, {"member": "hydroxylated monoclinic HfO₂(-111), with 2.3 terminal OH, 2.3 bridging OH and 2.3 H₂O per nm²", "note": "1s of C in AcOH, bonded to 3 H and C; counted from free AcOH's C bonded to 3 H and C; its sort is unchecked against measurements", "r²SCAN": -0.69, "HSE06": -0.66, "PBEsol": -0.76}], "agreement": {"margin": 0.1, "all methods": {"on_each_member's_sign": {"agree": 4, "disagree": 0}, "on_each_pair's_order": {"agree": 5, "disagree": 0, "too_close_to_tell": 1}}, "HSE06 against r²SCAN": {"on_each_member's_sign": {"agree": 4, "disagree": 0}, "on_each_pair's_order": {"agree": 6, "disagree": 0}, "mean_difference": 0.02, "mean_absolute_difference_as_percent_of_the_mean_size": 2.4, "mean_absolute_difference_in_changes_between_members_as_percent_of_their_mean_size": 1.8}, "PBEsol against r²SCAN": {"on_each_member's_sign": {"agree": 4, "disagree": 0}, "on_each_pair's_order": {"agree": 5, "disagree": 0, "too_close_to_tell": 1}, "mean_difference": -0.05, "mean_absolute_difference_as_percent_of_the_mean_size": 6.6, "mean_absolute_difference_in_changes_between_members_as_percent_of_their_mean_size": 5.0}}}, {"quantity": "shift from the substrate's own line, of a surface atom that the species has changed, in eV", "methods_and_checks": ["Plane-wave PAW DFT in VASP 6.6.1, as the difference of total energies with and without a core hole, corrected on a surface for the hole's periodic images. Each functional takes the same structure, which r²SCAN+rVV10 in our DFT code relaxed, mostly from a learned potential's proposal. Each element's binding energies are tied to one measured line, so the functionals' agreement on their size shows little, and it's their changes between members that test them. The runs have a frozen core, and on our test molecules r²SCAN's 2p shifts of Al, Si, P and S were on average 6 to 7% larger than all-electron PySCF's, by up to 0.6 eV, and some metals' were off by as large a share or more. A small shift whose initial- and final-state parts nearly cancel can be off by a larger one. A member with unlike atoms of an element gives the sort that its note names. Unless the quantity names an element, that atom can be of another element from one member to the next, as the one that binds comes first. Outside metals each face has its own zero, its vacuum level, so a change of binding energy between faces includes that of their potentials, and spectra wouldn't show it as it stands. Members can differ in their site and coverage, and their own records have the known errors."], "members": [{"member": "bare monoclinic HfO₂(-111)", "note": "4f7/2 of surface Hf bonded to 6 O, and to O of the species; its sort is unchecked against measurements", "r²SCAN": 0.04, "HSE06": 0.05, "PBEsol": 0.03}, {"member": "fluorinated monoclinic HfO₂(-111), with 18.3 F per nm²", "note": "4f7/2 of surface Hf bonded to 3 O and 4 F, and to O of the species; its sort is unchecked against measurements", "r²SCAN": 1.05, "HSE06": 1.09, "PBEsol": 0.99}, {"member": "hydroxylated monoclinic HfO₂(-111), with 2.3 terminal OH and 2.3 bridging OH per nm²", "note": "4f7/2 of surface Hf bonded to 6 O, and to O of the species; its sort is unchecked against measurements", "r²SCAN": 0.2, "HSE06": 0.22, "PBEsol": 0.19}, {"member": "hydroxylated monoclinic HfO₂(-111), with 2.3 terminal OH, 2.3 bridging OH and 2.3 H₂O per nm²", "note": "4f7/2 of surface Hf bonded to 6 O, and to O of the species; its sort is unchecked against measurements", "r²SCAN": 0.37, "HSE06": 0.4, "PBEsol": 0.35}], "agreement": {"margin": 0.1, "all methods": {"on_each_member's_sign": {"agree": 3, "disagree": 0, "too_close_to_tell": 1}, "on_each_pair's_order": {"agree": 6, "disagree": 0}}, "HSE06 against r²SCAN": {"on_each_member's_sign": {"agree": 3, "disagree": 0, "too_close_to_tell": 1}, "on_each_pair's_order": {"agree": 6, "disagree": 0}, "mean_difference": 0.025, "mean_absolute_difference_as_percent_of_the_mean_size": 6.0, "mean_absolute_difference_in_changes_between_members_as_percent_of_their_mean_size": 3.1}, "PBEsol against r²SCAN": {"on_each_member's_sign": {"agree": 3, "disagree": 0, "too_close_to_tell": 1}, "on_each_pair's_order": {"agree": 6, "disagree": 0}, "mean_difference": -0.025, "mean_absolute_difference_as_percent_of_the_mean_size": 6.0, "mean_absolute_difference_in_changes_between_members_as_percent_of_their_mean_size": 5.0}}}]}